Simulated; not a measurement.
{"formula": "Cs3Li2NpBr9", "space_group": "P-3m1", "property": "magnetic ground state among collinear orders", "method": {"name": "r²SCAN+U (U = 1 eV on Np)", "program": "dft", "known_error": "Our tests don't give its error for the magnetic order of a compound of Np or Pu, and it can choose the wrong order, or give one to a crystal that really has none."}, "notes": ["The moments are spins alone, and a site's is that within a sphere whose radius is about 0.4 of its atom's shortest bond.", "The values with spin–orbit coupling rest on a further run, with no atom moved and the spins started along c. All the others leave it out. A small change in an actinide's spin doesn't show that the coupling matters little.", "The moments on neptunium are the spins alone, without the orbital moment, which opposes the spin and is usually as large or larger. The real moments on neptunium, and their order, may be quite different, or they may vanish.", "The nearest spins form triangles, whose three spins can't all be opposed. So a non-collinear order, which this search leaves out, may be lower."], "caution": "Some of these results are doubtful; see the notes after them.", "values": {"magnetic_order": "antiferromagnetic", "kind_of_order_is_decided_in_this_method": false, "net_moment_μB_per_formula_unit": 0.0, "site_moments_μB": {"Np": [2.98, -2.98]}, "with_spin_orbit": {"sizes_of_spin_moments_μB": {"Np": 2.83}}, "without_it_on_the_same_k_points": {"sizes_of_spin_moments_μB": {"Np": 2.98}}, "list_of_orders": [{"order": "the ground state's order (spins opposed in 2/3 of the Np–Np pairs at 7.87 Å and none at 9.80 Å)", "energy_meV_per_magnetic_atom": -0.4}, {"order": "spins opposed in 2/3 of the Np–Np pairs at 7.87 Å and all at 9.80 Å", "energy_meV_per_magnetic_atom": -0.4}, {"order": "spins opposed in none of the Np–Np pairs at 7.87 Å and all at 9.80 Å", "energy_meV_per_magnetic_atom": -0.1}, {"order": "parallel spins", "energy_meV_per_magnetic_atom": 0}]}, "structure": {"cell": {"a": 7.868, "c": 9.805}, "sites": [["Cs", "1a", 0, 0, 0], ["Cs", "2d", "1/3", "2/3", 0.3063], ["Li", "2d", "1/3", "2/3", 0.8988], ["Np", "1b", 0, 0, 0.5], ["Br", "3e", 0.5, 0, 0], ["Br", "6i", 0.1662, 0.8338, 0.6619]], "relaxed_in": "r²SCAN+U (U = 1 eV on Np)", "starting_structure": "a calculated one from the Alexandria database"}, "ground_state": {"method": "r²SCAN+U", "program": "dft", "energy_above_hull_meV_per_atom": 17}, "notes_on_the_results": {"notes": ["By their coarse meshes of k-points, the list's energies can be several meV off.", "The magnetic order is undecided, since the lowest states are too close to rank with confidence. One of them has a net moment of 3.0 μB per formula unit, and the values are for another. Spins are opposed in 2/3 of the Np–Np pairs at 7.87 Å and in none at 9.80 Å. The spins form alternating (100) layers, 6.8 Å apart. With its spins parallel, the net moment is 3.00 μB per formula unit, which counts the spin outside the spheres too. The spins lie 7.9 Å or more apart and hardly couple, so they would be paramagnetic at all but the lowest temperatures.", "This is the lowest state found from five collinear starts. The list's distances and energies, per Np, are from rougher runs with fewer k-points, on the structure relaxed from parallel spins. With the full k-points, and relaxed only where that promised a gain, this state lies 0.3 meV per Np below parallel spins. Relaxing this order promised next to no gain, so its structure is the one to which the parallel start relaxed. In the rougher runs, an opposed order at −0.4 meV per Np has a gap in r²SCAN+U that is 0.05 eV wider than parallel spins'. The list leaves out the state without moments, which lies at +2772.", "The electrons with a U may settle in several states, and this is the lowest that a search found in this cell."]}}